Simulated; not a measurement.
{"formula": "KPbRhBr6", "space_group": "P-31c", "property": "orbital make-up of the electronic states", "method": {"name": "r²SCAN+rVV10, with Löwdin's projections of the states", "program": "our DFT code", "known_error": "In our tests on 61 crystals, our DFT code and VASP agreed within 0.05 eV on a centre and 1 point on a share nine times in ten, but another choice of orbitals often changes a share by 10 to 60% of itself, and typically moves a centre by 0.1 eV, or by 0.3 for an early metal's d and 0.7 for a metal's p."}, "notes": ["Our DFT code projects the states on free atoms' orbitals, made orthogonal by Löwdin's method, and our own script averages over energy, so counts and shares are approximate.", "A shell's centre is the mean energy of the middle 80% of its filled states, over all its element's atoms, and its marks are the means around their 10% and 90% points. Its count includes its share of the bonds, so a formally empty shell has one too.", "Energies are from the valence-band top, and states are counted down to −12 eV, or −17 for K 3p, Pb 6s, Pb 6p and Br 4p. A shell may have gaps between its marks, so its centre is a mean and needn't be a level. Weight in a distant band can pull a mark far out, and the centre too.", "The shares of the highest filled and the lowest empty state are means over any states that are degenerate with them. Those within 0.3 eV can differ, since a flatter band nearby can outweigh that state.", "The rest of the states lies in shells that aren't named, such as most elements' outer s, or in no orbital, as between the atoms. Most metals' empty p shells aren't projected on, so their neighbours' counts and shares take in part of that weight.", "These states are calculated without spin–orbit coupling, which would split Br 4p and Pb 6p.", "The remaining notes are on the crystal's structure and ground state.", "In our tests on compounds of Rh, Ir, Pd, Pt or Au with oxygen or a halogen, the gap in r²SCAN+rVV10 was typically 30 to 50% narrower than HSE06's, which may itself be too wide."], "values": {"filled_shells": {"K 3p": {"electrons_per_atom": 6.0, "centre_eV": -12.71, "lower_mark_eV": -12.7, "upper_mark_eV": -12.7}, "Pb 6s": {"electrons_per_atom": 2.0, "centre_eV": -6.75, "lower_mark_eV": -7.7, "upper_mark_eV": -1.0}, "Pb 6p": {"electrons_per_atom": 1.4, "centre_eV": null, "lower_mark_eV": null, "upper_mark_eV": -1.4}, "Rh 4d": {"electrons_per_atom": 7.8, "centre_eV": -2.13, "lower_mark_eV": -4.0, "upper_mark_eV": -0.2}, "Br 4p": {"electrons_per_atom": 5.4, "centre_eV": -2.19, "lower_mark_eV": -4.0, "upper_mark_eV": -0.7}}, "shares_within_0.3_eV_of_the_valence_band_top_percent": {"Br 4p": 53, "Rh 4d": 38, "Pb 6s": 8, "the rest": 1}, "shares_within_0.3_eV_of_the_conduction_band_bottom_percent": {"Rh 4d": 47, "Br 4p": 44, "Pb 6p": 3, "the rest": 6}, "shares_of_the_highest_filled_state_percent": {"Br 4p": 51, "Rh 4d": 40, "Pb 6s": 8}, "shares_of_the_lowest_empty_state_percent": {"Rh 4d": 47, "Br 4p": 39, "Pb 6p": 6, "the rest": 8}}, "structure": {"cell": {"a": 7.323, "c": 12.723}, "sites": [["K", "2b", 0, 0, 0], ["Pb", "2c", "1/3", "2/3", 0.25], ["Rh", "2d", "2/3", "1/3", 0.25], ["Br", "12i", 0.0545, 0.3957, 0.6336]], "relaxed_in": "r²SCAN+rVV10", "starting_structure": "a calculated one from the Alexandria database"}, "ground_state": {"method": "r²SCAN+rVV10", "program": "our DFT code", "energy_above_hull_meV_per_atom": 77, "magnetic_order": "none"}, "notes_on_the_results": {"notes": ["Part of Pb 6p lies far down, among the s bands, which pull its lower mark down to −14.2 eV, and can pull its centre too, which comes out at −3.89 eV, so neither is given as a value.", "The highest energy at which K 3p holds most of the states is −12.69 eV, and the next band begins 5.20 eV above that."]}, "run_times": {"this_property": ["Our DFT code, r²SCAN+rVV10 single point with density of states (18 atoms, 48 k-points, 405-point k-mesh for the density of states): 46 s on 16 vCPUs (Intel Xeon)."]}}